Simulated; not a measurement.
{"formula": "Ba4IrGa", "space_group": "C2/c", "property": "magnetic moments under pressure", "method": {"name": "r²SCAN, from cells of slightly less and more volume with the shape and atoms relaxed, at 0 K", "program": "our DFT code", "known_error": "In our tests of r²SCAN on three strongly magnetic metals, the net moment's fall with pressure was within 12% of the measured one in two of them, but three times too small in YFe₂, and in 29 crystals whose d ln m/d ln V was 1 or more, another meta-GGA found no magnetic order in half, and typically differed by a factor of two in the rest."}, "notes": ["The values leave out spin–orbit coupling."], "caution": "Some of these results are doubtful; see the notes after them.", "structure": {"cell": {"a": 9.206, "b": 14.404, "c": 7.438, "beta": 104.81}, "sites": [["Ba", "8f", 0.1062, 0.1602, 0.0245], ["Ba", "8f", 0.209, 0.4291, 0.4397], ["Ir", "4e", 0, 1.0029, 0.25], ["Ga", "4e", 0, 0.6393, 0.25]], "relaxed_in": "r²SCAN", "starting_structure": "a guess, made by putting other elements into a known structure and scaling its cell"}, "values": {"log_moment_slope_with_log_volume": null, "hydrostatic_bulk_modulus_GPa": 18.0}, "ground_state": {"method": "r²SCAN", "program": "our DFT code", "energy_above_hull_meV_per_atom": 91, "magnetic_order": "ferrimagnetic", "kind_of_order_is_decided_in_this_method": false}, "repeats": [{"of": "a calculation under pressure", "report": ["Where the record gives no value, any figure that this repeat has for it isn't a value either.", "This is VASP's calculation of the response to pressure, in r²SCAN, after the crystal was relaxed again.", "Under pressure: with 2% less and more volume (steps of 0.02 in ln V), and the shape and atoms relaxed, in the same magnetic order, the pressure changes by +0.32 and −0.39 GPa, which is a bulk modulus of 17.8 GPa.", "The integral of the spin density's size, which is 0.12 μB per atom, changes by +1.64% when squeezed and by +0.21% when stretched. Those make no single slope, as where the spin state changes. The squeezed side alone gives a d ln m/d ln V of −0.82 and the stretched side 0.10, and neither counts as a result.", "To allow for noise, this repeat takes a kink 1.5 times as large as a first run would. It may leave a strained cell's shape less fully relaxed."], "run_times": {"this_calculation": ["The learned potential PET-OMat, finite-difference Hessian to precondition DFT's relaxation, 6 runs (12 atoms): 7 to 9 s each on 4 vCPUs, summing to 48 s."]}}], "notes_on_the_results": {"notes": ["With 2% less and more volume (steps of 0.02 in ln V), and the shape and atoms relaxed, in the same magnetic order, the pressure changes by +0.36 and −0.36 GPa, which is a bulk modulus of 18.0 GPa. Each 1% of volume changes a by 0.18%, b by 0.23% and c by 0.60%, and the angles too.", "The integral of the spin density's size, which is 0.12 μB per atom, changes by +2.04% when squeezed and by −0.87% when stretched. Those make no single slope, as where the spin state changes. The squeezed side alone gives a d ln m/d ln V of −1.02 and the stretched side −0.43, and neither counts as a result.", "Its elastic constants didn't settle whether the structure is mechanically stable, and these results are for it with its symmetry kept.", "The remaining notes are on the crystal's structure and ground state.", "The crystal's relaxation moved far from the starting structure.", "The magnetic order is undecided, since the lowest states are too close to rank with confidence. DFT often gives a metal weak moments that the real one lacks, so this one's may not be real."]}, "run_times": {"this_property": ["Our DFT code, r²SCAN relaxation in a fixed cell, 9 runs (12 atoms, 192 k-points, spin-polarised): from 90 s (1 step) to 3.6 min (4 steps) on 16 vCPUs (Intel Xeon), summing to 22 min."]}}